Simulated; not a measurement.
{"formula": "Co2Zn", "space_group": "I4/mmm", "property": "Bader charges", "method": {"name": "r²SCAN, with Bader's analysis of the density", "program": "our DFT code", "known_error": "In our tests on over 100 crystals, our DFT code's and VASP's mean charges of an element differed by 0.01 e in the median, and by about 0.3 e at most, in perchlorates, where our DFT code's match a calculation with all the electrons."}, "notes": ["A Bader charge is not an oxidation state: in a salt it's usually smaller, and in an alloy it also counts how the atoms share the space.", "Our own script averages the atoms' charges, and gives any maximum of the density on a bond between two like atoms of a non-metal or metalloid to those atoms.", "Electrons between the atoms, as in an electride, count as an atom's unless the density has a maximum there.", "The remaining notes are on the crystal's structure and ground state.", "r²SCAN puts the magnetic metals Cr, Fe and Co too low in energy beside many of their compounds, so one that has been made can seem unstable, most of all where that element is among its competing phases.", "r²SCAN can give a metal moments that are too large, or that the real one lacks, and can choose the wrong order."], "caution": "The crystal's structure or ground state is in some doubt; see the notes after the results.", "values": {"mean_charges_e": {"Co": -0.04, "Zn": 0.07}, "mean_basin_volumes_Å3": {"Co": 11.4, "Zn": 11.9}}, "structure": {"cell": {"a": 2.588, "c": 10.355}, "sites": [["Co", "4e", 0, 0, 0.3253], ["Zn", "2a", 0, 0, 0]], "relaxed_in": "r²SCAN", "starting_structure": "a calculated one from the Alexandria database"}, "ground_state": {"method": "r²SCAN", "program": "our DFT code", "energy_above_hull_meV_per_atom": 50, "magnetic_order": "ferromagnetic"}, "notes_on_the_results": {"notes": ["The remaining notes are on the crystal's structure and ground state.", "Learned potentials relaxed some other structures of this formula and put them higher, and DFT didn't calculate them, so one may still be lower."]}, "run_times": {"this_property": ["Our DFT code, r²SCAN single point with Bader charges (3 atoms, 6,400 k-points, spin-polarised): 51 s on 4 vCPUs (AMD EPYC)."]}}